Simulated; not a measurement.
{"formula": "Sr3PdGa10O20", "space_group": "C2/m", "property": "dielectric response", "method": {"name": "r²SCAN perturbation theory, at 0 K", "program": "dft", "known_error": "In our tests against measurements, in r²SCAN, electronic permittivities under 5, in transition metals' compounds, were typically 10% off (4 crystals), and static ones under 20 were 4% off (85, mostly measured at room temperature)."}, "notes": ["The indices and the reflectance, at normal incidence, hold well below the gap and above the vibrations, and the polarisability is by Clausius and Mossotti's relation. A single permittivity is a mean over directions, and the single index and the reflectance follow from the mean electronic permittivity. The principal indices are listed lowest first, and the birefringence is their spread.", "Tensors have x along a and y in the plane of a and b, and a Born tensor is that of the atom at its site's listed position, with a row for each direction of the field. An element's sites are numbered in the structure's order.", "The listed frequencies are harmonic, at Γ and transverse, with each degenerate set given once. Stability away from Γ wasn't calculated.", "The remaining notes are on the crystal's structure and ground state.", "In our tests on compounds of Rh, Ir, Pd, Pt or Au with oxygen or a halogen, the gap in r²SCAN was typically 30 to 50% narrower than HSE06's, which may itself be too wide."], "values": {"static_permittivity": 14.3, "electronic_permittivity": 3.64, "ionic_permittivity": 10.7, "refractive_index": 1.91, "principal_refractive_indices": [1.856, 1.914, 1.954], "birefringence": 0.098, "reflectance_below_the_gap": 0.098, "electronic_polarisability_Å3_per_formula_unit": 49.2, "static_permittivity_tensor": [[15.9, 0, -4.7], [0, 13.8, 0], [-4.7, 0, 13.2]], "electronic_permittivity_tensor": [[3.48, 0, -0.11], [0, 3.66, 0], [-0.11, 0, 3.78]], "born_charges_e": [{"site": "Sr1", "mean": 2.65, "tensor": [[2.66, 0, 0.26], [0, 2.52, 0], [0.23, 0, 2.76]]}, {"site": "Sr2", "mean": 2.57, "tensor": [[2.69, 0, 0.07], [0, 2.32, 0], [0.24, 0, 2.72]]}, {"site": "Pd", "mean": 2.52, "tensor": [[2.3, 0, -0.7], [0, 2.56, 0], [-0.48, 0, 2.69]]}, {"site": "Ga1", "mean": 3.14, "tensor": [[2.72, 0, -0.8], [0, 3.02, 0], [-0.63, 0, 3.68]]}, {"site": "Ga2", "mean": 2.8, "tensor": [[2.72, -0.31, 0.52], [-0.29, 2.92, -0.4], [0.01, -0.01, 2.75]]}, {"site": "Ga3", "mean": 2.83, "tensor": [[2.74, -0.18, -0.19], [-0.15, 3.0, 0.14], [0, -0.19, 2.73]]}, {"site": "O1", "mean": -2.04, "tensor": [[-1.55, 0, -0.19], [0, -2.65, 0], [-0.17, 0, -1.91]]}, {"site": "O2", "mean": -1.84, "tensor": [[-1.41, 0, 0.01], [0, -1.41, 0], [-0.03, 0, -2.71]]}, {"site": "O3", "mean": -1.8, "tensor": [[-1.67, 0.83, -0.12], [0.81, -1.83, 0.08], [0.1, 0.01, -1.89]]}, {"site": "O4", "mean": -2.06, "tensor": [[-2.04, 0.55, 0.36], [0.52, -2.18, 0.34], [0.27, 0.47, -1.97]]}, {"site": "O5", "mean": -2.04, "tensor": [[-1.66, 0.32, 0.3], [0.2, -2.23, -0.31], [0.19, -0.27, -2.22]]}, {"site": "O6", "mean": -1.94, "tensor": [[-2.55, -0.21, -0.29], [0.04, -1.6, -0.14], [-0.2, -0.18, -1.66]]}], "infrared_active_frequencies_cm-1": [61, 65, 84, 91, 99, 106, 112, 116, 146, 146, 161, 173, 176, 187, 191, 208, 220, 225, 231, 237, 238, 256, 269, 276, 278, 284, 297, 316, 355, 384, 402, 429, 449, 458, 472, 491, 526, 534, 541, 588, 629, 635, 658, 669, 677, 688, 696, 723, 734, 821, 823], "permittivity_that_each_adds": [3.77, 0.0, 1.94, 0.03, 0.08, 0.02, 0.13, 0.01, 0.65, 0.2, 0.04, 0.19, 0.01, 0.14, 0.02, 0.1, 0.13, 0.01, 0.11, 0.18, 0.17, 0.0, 0.14, 0.37, 0.01, 0.14, 0.02, 0.08, 0.09, 0.03, 0.08, 0.05, 0.02, 0.13, 0.33, 0.06, 0.11, 0.11, 0.32, 0.16, 0.12, 0.02, 0.05, 0.12, 0.04, 0.02, 0.0, 0.04, 0.01, 0.05, 0.0], "other_optical_frequencies_cm-1": [72, 82, 117, 117, 121, 125, 127, 142, 147, 165, 177, 181, 184, 191, 209, 218, 226, 240, 262, 262, 276, 284, 301, 321, 329, 334, 380, 383, 452, 465, 483, 489, 508, 526, 537, 555, 595, 612, 638, 643, 664, 679, 691, 696, 733, 741, 792, 801], "highest_polar_longitudinal_frequency_cm-1": 849}, "structure": {"cell": {"a": 15.509, "b": 11.621, "c": 5.153, "beta": 108.75}, "sites": [["Sr", "2a", 0, 0, 0], ["Sr", "4i", 0.2749, 0, 0.291], ["Pd", "2b", 0, 0.5, 0], ["Ga", "4h", 0, 0.3672, 0.5], ["Ga", "8j", 0.1385, 0.2838, 0.168], ["Ga", "8j", 0.1424, 0.1361, 0.6549], ["O", "4i", 0.0943, 0, 0.4948], ["O", "4i", 0.4326, 0, 0.6019], ["O", "8j", 0.0752, 0.382, 0.8876], ["O", "8j", 0.0802, 0.2528, 0.4248], ["O", "8j", 0.1408, 0.1407, 0.011], ["O", "8j", 0.2407, 0.3632, 0.3493]], "relaxed_in": "r²SCAN", "starting_structure": "a guess, made by putting other elements into another crystal's structure, and relaxing or resizing it with learned potentials"}, "ground_state": {"method": "r²SCAN", "program": "dft", "energy_above_hull_meV_per_atom": 0, "magnetic_order": "none"}, "notes_on_the_results": {"notes": ["Of the 10.7 that the ions add to the mean permittivity, 3.77 comes from the vibration at 61 cm⁻¹ (kinetic energy 61% Sr, 23% O and 12% Ga) and 1.94 from that at 84 cm⁻¹ (42% Sr, 39% O and 18% Ga). The polar vibrations' mean frequency, weighted by what each adds and taken over inverse squares, is 87 cm⁻¹.", "The lowest optical vibration's kinetic energy is 61% Sr, 23% O and 12% Ga, and the highest one's 92% O.", "The structure's symmetry forbids piezoelectricity."]}, "run_times": {"this_property": ["r²SCAN DFPT Γ-point phonons, permittivity and Born charges with their ground state (34 atoms, 36 k-points, further k-points of its own for the field's response): 6.6 min on 16 vCPUs (Intel Xeon)."]}}